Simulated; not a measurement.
{"property": "core-level binding energies and their shifts (XPS)", "surface": "Ir(111), with a quarter layer of O in fcc hollows (2×2)", "species": "SiHCl3 (trichlorosilane), after a reaction on the surface. It is split into Cl2Si (bonded to the surface's Ir and O), H (bonded to the surface's O) and Cl (bonded to the surface's Ir). Within the adsorbate 1 Si–H and 1 Si–Cl bonds opened. Within the slab 2 Ir–O bonds opened.", "structure_from": "r²SCAN+rVV10 in our DFT code relaxed it, after a search with a learned potential. That search was for the whole adsorbate and met this product on the way, so other products may lie lower, and the barrier to it wasn't calculated. In that functional it lies at -3.18 eV from the clean slab and the free adsorbate.", "series": ["Core levels of the products of the adsorption of the chlorosilanes on Ir(111), with a quarter layer of O in fcc hollows (2×2), changing the number of Cl", "Core levels of the products of the adsorption of SiHCl3 on metals with adsorbed O, changing the metal, with its usual cover of O"], "slab": "The slab was cut from the bulk crystal, with 4 atomic layers. The lowest 2 are held at the bulk's places. Here its cell has 64 Ir, 4 O, Si, H and 3 Cl in all, on 1.02 nm², which makes 0.98 of the added species per nm².", "definition": "A binding energy is the energy that takes one electron out of that atom's core shell, with the other electrons relaxed and the nuclei held, as in the main line of an X-ray photoelectron spectrum (XPS). It counts from the Fermi level. For a shift from a gas, the clean face's work function is added. A shift is this line less the other, so that a positive one is a higher binding energy. Its initial-state part is the change in the depth of the shell's Kohn–Sham level without a hole, and its final-state part is the rest, which is negative where the hole is better screened. Satellites, multiplets and vibrations are left out.", "method": "Plane-wave PAW DFT in VASP 6.6.1, in r²SCAN, RPBE and PBEsol, all on that one structure, with a cutoff of 450 eV, real-space projectors, Gaussian smearing of 0.15 eV, a shifted 3×3 mesh, and the Coulomb kernel cut off across the vacuum. The PAW files are Ir, O, Si_GW, H and Cl_GW. Each energy is the difference of two self-consistent total energies, with and without the hole (ΔSCF). The hole is spherical and has no spin, and the rest of the core is frozen. The runs have no spin. The electron goes to the Fermi level. Our own classical correction, for a charge and its mirror image with the calculated dipole, takes out the repulsion of the hole's periodic images. Charges are Bader's, from critic2, and count the hole's own. They're only a rough guide to a shift, since a hole makes its atom's basin swell, and the border between two atoms of one element moves easily. So a species' gain of Bader electrons overstates what the hole draws from the slab, most of all where its atom is bonded to the surface. A bond here is a distance within about 0.4 Å of the sum of two covalent radii. For H that is 0.3 Å, so a line's fragment may be named without an H that bridges to the surface.", "scale": "The calculation gives only differences, so each functional is made to match one measured line of each element, which no shift depends on: Si 2p3/2 at 107.1 eV in SiH4 gas (our estimate from the 107.3 eV that Ozaki et al., 2016 give for Si 2p, which we take for the doublet's centre); Cl 2p3/2 at 207.39 eV in HCl gas (as given by Beach, 1985); O 1s at 539.9 eV in H2O gas (as given by Ozaki et al., 2016); Ir 4f7/2 at 60.8 eV from the Fermi level in iridium (as given by the X-Ray Data Booklet).", "known_errors": "Our lab check was on faces of metals, clean and with atoms or small molecules. r²SCAN missed 19 measured shifts of the substrate's own top atoms by 0.07 eV on average, or 20% of their mean size (RPBE by 0.06 eV and PBEsol by 0.06 eV), and by 0.1 at most, and had the right sign in 15 of the 15 of 0.2 eV or more. It missed 34 binding energies by 0.20 eV on average, or 0.05% (RPBE by 0.26 eV and PBEsol by 0.27 eV), and by 0.7 at most. In a change of those from one species or surface to another it missed by 0.29 eV, or 23% of the changes' mean size. That met our own marks. It had no case like this one, with such a species on this sort of substrate, so these values' errors may be larger. On the molecules by which we chose the PAW files, r²SCAN's shifts differed on average from those of all-electron PySCF, whose whole core relaxes, by 0.18 eV for Si (7%; 6 molecules; 0.11 eV in the final-state part alone), 0.09 eV for Cl (3%; 7 molecules; 0.03 eV in the final-state part alone) and 0.03 eV for O (2%; 8 molecules; 0.05 eV in the final-state part alone). No all-electron calculation has tested the frozen core of Ir. In tests on Al, Cu or Ru, a line moved by 0.02 eV on average and 0.07 at most with the holes twice as far apart, at the same coverage (6 holes, in PBEsol); by 0.01 eV on average and 0.02 at most with a finer k-mesh (6 holes, in PBEsol); by 0.04 eV on average and 0.14 at most with a cutoff of 600 eV and exact projectors (6 holes, in r²SCAN). At the top of a tall species the holes' distance moved one by 0.11 eV. No thicker slab of a metal was tested. No shift of a surface species from a free molecule was checked against measurements, and such a one also has the error of the face's vacuum level. The lines are for this coverage, and include the field of the species in the other cells. In three PBEsol tests outside metals, a quarter of the coverage moved a line by 0.14 to 0.37 eV, or 14 to 27% of the species' change to the vacuum level. A line also depends on its structure: bonds 0.02 Å shorter moved one molecule's Hf 4f by 0.22 eV.", "substrate": {"about": "Its own lines are of a hole in a supercell of 64 atoms of the bulk crystal, at the slab's calculated lattice. The scales' crystals have lattices of their own, so even a pure metal's line can differ a little from the one that sets its scale.", "binding_energy_eV": {"Ir 4f7/2": {"r²SCAN": 60.81, "RPBE": 60.81, "PBEsol": 60.81}}, "clean_face's_work_function_eV": {"r²SCAN": 5.71, "RPBE": 5.47, "PBEsol": 5.73}, "work_function_with_the_species_in_r²SCAN_eV": 5.67}, "lines": [{"line": "Si 2p3/2", "atom": "Si1", "which_is": "Si in Cl2Si, bonded to 2 Cl, and to O and Ir of the surface", "atoms_like_it_with_itself": 1, "bond_lengths_ang": {"Cl": [2.04, 2.15], "surface O": [1.7], "surface Ir": [2.29]}, "height_over_the_clean_face's_outermost_heavy_atom_ang": 0.9, "binding_energy_eV": {"r²SCAN": 101.38, "RPBE": 101.34, "PBEsol": 101.35}, "shifts": [{"from": "free SiHCl3's Si bonded to H and 3 Cl", "eV": {"r²SCAN": -2.45, "RPBE": -2.51, "PBEsol": -2.3}, "initial-state_part_in_r²SCAN_eV": 0.28, "final-state_part_in_r²SCAN_eV": -2.73}], "in_r²SCAN": {"bader_charge_without_and_with_the_hole_e": [2.54, 1.76], "species'_gain_of_bader_electrons_with_the_hole": 1.34, "correction_for_the_hole's_images_already_included_eV": -0.02}}, {"line": "Cl 2p3/2", "atom": "Cl2", "which_is": "Cl, bonded to Ir of the surface", "atoms_like_it_with_itself": 1, "bond_lengths_ang": {"surface Ir": [2.36]}, "hydrogen_bonds": ["accepted from O, 2.10 Å from the H"], "height_over_the_clean_face's_outermost_heavy_atom_ang": 1.1, "binding_energy_eV": {"r²SCAN": 197.29, "RPBE": 197.42, "PBEsol": 197.49}, "shifts": [{"from": "free SiHCl3's Cl bonded to Si", "eV": {"r²SCAN": -3.6, "RPBE": -3.62, "PBEsol": -3.37}, "initial-state_part_in_r²SCAN_eV": -0.39, "final-state_part_in_r²SCAN_eV": -3.21}], "in_r²SCAN": {"bader_charge_without_and_with_the_hole_e": [-0.46, 0.03], "species'_gain_of_bader_electrons_with_the_hole": 0.6, "correction_for_the_hole's_images_already_included_eV": -0.02}}, {"line": "Cl 2p3/2", "atom": "Cl3", "which_is": "Cl in Cl2Si, bonded to Si, and to Ir of the surface", "atoms_like_it_with_itself": 1, "bond_lengths_ang": {"Si": [2.15], "surface Ir": [2.52]}, "height_over_the_clean_face's_outermost_heavy_atom_ang": 1.3, "binding_energy_eV": {"r²SCAN": 198.92, "RPBE": 198.96, "PBEsol": 198.96}, "shifts": [{"from": "free SiHCl3's Cl bonded to Si", "eV": {"r²SCAN": -1.97, "RPBE": -2.08, "PBEsol": -1.89}, "initial-state_part_in_r²SCAN_eV": 1.06, "final-state_part_in_r²SCAN_eV": -3.03}], "in_r²SCAN": {"bader_charge_without_and_with_the_hole_e": [-0.61, -0.05], "species'_gain_of_bader_electrons_with_the_hole": 0.68, "correction_for_the_hole's_images_already_included_eV": -0.03}}, {"line": "Cl 2p3/2", "atom": "Cl4", "which_is": "Cl in Cl2Si, bonded to Si", "atoms_like_it_with_itself": 1, "bond_lengths_ang": {"Si": [2.04]}, "height_over_the_clean_face's_outermost_heavy_atom_ang": 2.6, "binding_energy_eV": {"r²SCAN": 198.92, "RPBE": 198.97, "PBEsol": 198.94}, "shifts": [{"from": "free SiHCl3's Cl bonded to Si", "eV": {"r²SCAN": -1.98, "RPBE": -2.07, "PBEsol": -1.91}, "initial-state_part_in_r²SCAN_eV": 0.15, "final-state_part_in_r²SCAN_eV": -2.13}], "in_r²SCAN": {"bader_charge_without_and_with_the_hole_e": [-0.73, -0.03], "species'_gain_of_bader_electrons_with_the_hole": 0.77, "correction_for_the_hole's_images_already_included_eV": -0.12}}, {"line": "O 1s", "atom": "O5", "which_is": "surface O bonded to H and Ir, and to Si of the species", "atoms_like_it_with_itself": 1, "bond_lengths_ang": {"H": [0.99], "Ir": [2.29], "species Si": [1.7]}, "hydrogen_bonds": ["donated to Cl, 2.10 Å from the H"], "height_over_the_clean_face's_outermost_heavy_atom_ang": 1.0, "binding_energy_eV": {"r²SCAN": 531.58, "RPBE": 531.57, "PBEsol": 531.64}, "in_r²SCAN": {"bader_charge_without_and_with_the_hole_e": [-1.39, -0.9], "correction_for_the_hole's_images_already_included_eV": -0.02}}, {"line": "Ir 4f7/2", "atom": "Ir6", "which_is": "surface Ir bonded to 9 Ir, and to Si of the species", "atoms_like_it_with_itself": 1, "bond_lengths_ang": {"Ir": "2.65 to 2.78", "species Si": [2.29]}, "height_over_the_clean_face's_outermost_heavy_atom_ang": -1.2, "binding_energy_eV": {"r²SCAN": 60.61, "RPBE": 60.6, "PBEsol": 60.59}, "shifts": [{"from": "the substrate's own line", "eV": {"r²SCAN": -0.2, "RPBE": -0.21, "PBEsol": -0.22}, "initial-state_part_in_r²SCAN_eV": -0.4, "final-state_part_in_r²SCAN_eV": 0.2}], "in_r²SCAN": {"bader_charge_without_and_with_the_hole_e": [-0.56, -0.68], "correction_for_the_hole's_images_already_included_eV": 0.0}}, {"line": "Ir 4f7/2", "atom": "Ir7", "which_is": "surface Ir bonded to 9 Ir, and to Cl of the species", "atoms_like_it_with_itself": 2, "bond_lengths_ang": {"Ir": "2.70 to 2.76", "species Cl": [2.36]}, "height_over_the_clean_face's_outermost_heavy_atom_ang": -1.2, "binding_energy_eV": {"r²SCAN": 60.5, "RPBE": 60.51, "PBEsol": 60.53}, "shifts": [{"from": "the substrate's own line", "eV": {"r²SCAN": -0.31, "RPBE": -0.29, "PBEsol": -0.28}, "initial-state_part_in_r²SCAN_eV": -0.34, "final-state_part_in_r²SCAN_eV": 0.03}], "in_r²SCAN": {"bader_charge_without_and_with_the_hole_e": [0.11, -0.06], "range_of_the_like_atoms'_initial-state_shifts_from_this_one_eV": [0.0, 0.18], "correction_for_the_hole's_images_already_included_eV": 0.0}}], "agreement_of_the_functionals": {"shifts_whose_sign_they_agree_on": 6, "shifts_whose_sign_they_disagree_on": 0, "their_mean_span": "0.14 eV, or 8% of the shifts' mean size"}, "clean_face's_top_atoms'_binding_energies_in_r²SCAN_eV": ["O bonded to 3 Ir, 0.0 Å deep: 530.22", "Ir bonded to O and 9 Ir, 1.2 Å deep: 60.71", "Ir bonded to 9 Ir, 1.3 Å deep: 60.08", "Ir bonded to 12 Ir, 3.4 Å deep: 60.88"], "structure": {"about": "In Å, with z along the outward normal. The atoms with lines are numbered, and the rest of the species and the slab's nearest atoms follow.", "cell_ang": [[10.844, 0.0, 0.0], [-5.422, 9.391, 0.0], [0.0, 0.0, 21.0]], "atoms": ["Si1 0.00 0.00 0.00", "Cl2 3.09 -1.05 0.20", "Cl3 -1.63 1.36 0.34", "Cl4 -0.04 -1.13 1.70", "O5 1.20 1.19 0.11", "Ir6 -0.03 -0.90 -2.11", "Ir7 2.73 -0.90 -2.13", "H 2.06 0.77 0.35", "Ir 1.39 1.50 -2.16", "Ir -1.40 1.49 -2.17", "Ir -1.31 -3.22 -2.13", "Ir -2.70 -0.88 -2.21", "Ir 1.29 -3.22 -2.14", "Ir 1.37 -0.12 -4.33", "Ir 4.05 -0.11 -4.36", "Ir 2.71 -2.44 -4.36", "Ir -1.35 -0.11 -4.36", "Ir 5.46 -0.94 -2.15", "Ir 4.14 -3.23 -2.15", "Ir 0.00 -2.46 -4.37", "Ir 4.05 1.52 -2.15", "O -5.41 0.68 -0.91", "O 2.72 -4.01 -0.92", "Ir -4.06 1.50 -2.17"]}, "run_times": ["the ground state of a slab in VASP, in PBEsol and then RPBE and then r²SCAN (73 atoms): 2,094 s on 16 vCPUs (AMD EPYC).", "a core hole of a slab in VASP, in PBEsol and then RPBE and then r²SCAN, 7 runs (73 atoms): 2,283 to 3,995 s each on 16 vCPUs (AMD EPYC)."]}